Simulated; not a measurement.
{"formula": "C24H23NO5S", "space_group": "P1", "property": "effective masses", "method": {"name": "r²SCAN+rVV10 without spin–orbit coupling or phonons, as the bare bands' conductivity masses, averaged over each edge's carriers at 300 K", "program": "The DFT code and BoltzTraP2 26.3.1"}, "notes": ["A carrier's mass is the harmonic mean over directions.", "The distance to the next band is the least at one k-point, among the states within 0.1 eV of the edge.", "A density-of-states mass gives the effective density of states at 300 K, and can lie under the conductivity mass where a band isn't parabolic.", "Values are capped at 50 mₑ. A heavier mass is only rough, and the interpolation's noise can make it far too light.", "Coordinates of k are in the reciprocal axes of the conventional cell.", "The remaining notes are on the crystal's structure and ground state.", "In a crystal of molecules, the gap in r²SCAN+rVV10 was typically 35 to 45% narrower than by G₀W₀ in our tests."], "structure": {"cell": {"a": 7.838, "b": 8.188, "c": 8.565, "alpha": 77.38, "beta": 76.33, "gamma": 88.5}, "sites": [["C", "1a", 0, 0, 0], ["C", "1a", 0.0033, 0.0668, 0.273], ["C", "1a", 0.154, 0.9529, 0.3116], ["C", "1a", 0.2309, 0.0008, 0.4436], ["C", "1a", 0.3663, 0.2648, 0.7857], ["C", "1a", 0.4125, 0.9085, 0.6269], ["C", "1a", 0.4251, 0.4783, 0.1306], ["C", "1a", 0.4375, 0.3811, 0.0059], ["C", "1a", 0.4964, 0.179, 0.8494], ["C", "1a", 0.5112, 0.499, 0.385], ["C", "1a", 0.5375, 0.2455, 0.9749], ["C", "1a", 0.561, 0.4703, 0.2254], ["C", "1a", 0.636, 0.5105, 0.4726], ["C", "1a", 0.6635, 0.8618, 0.1194], ["C", "1a", 0.7393, 0.4558, 0.155], ["C", "1a", 0.743, 0.9319, 0.2189], ["C", "1a", 0.7551, 0.8559, 0.9602], ["C", "1a", 0.8142, 0.4977, 0.4021], ["C", "1a", 0.864, 0.4724, 0.2418], ["C", "1a", 0.9061, 0.4246, 0.6742], ["C", "1a", 0.9125, 0.0022, 0.1616], ["C", "1a", 0.9239, 0.928, 0.8995], ["C", "1a", 0.953, 0.5165, 0.4942], ["C", "1a", 0.9851, 0.7034, 0.4792], ["H", "1a", 0.0742, 0.4667, 0.4309], ["H", "1a", 0.0609, 0.1919, 0.2158], ["H", "1a", 0.1317, 0.0546, 0.952], ["H", "1a", 0.1822, 0.7031, 0.2767], ["H", "1a", 0.2622, 0.9735, 0.2009], ["H", "1a", 0.3113, 0.241, 0.6877], ["H", "1a", 0.3174, 0.9187, 0.7399], ["H", "1a", 0.3734, 0.5133, 0.4389], ["H", "1a", 0.4951, 0.8021, 0.6514], ["H", "1a", 0.4917, 0.0239, 0.577], ["H", "1a", 0.5598, 0.0717, 0.8088], ["H", "1a", 0.5317, 0.8076, 0.1651], ["H", "1a", 0.6344, 0.194, 0.0421], ["H", "1a", 0.5946, 0.531, 0.5966], ["H", "1a", 0.6725, 0.9304, 0.3445], ["H", "1a", 0.7592, 0.7746, 0.7644], ["H", "1a", 0.7813, 0.4412, 0.0291], ["H", "1a", 0.7867, 0.472, 0.7422], ["H", "1a", 0.8871, 0.2909, 0.6841], ["H", "1a", 0.9103, 0.0756, 0.3875], ["H", "1a", 1.0025, 0.4693, 0.1837], ["H", "1a", 0.9935, 0.927, 0.7742], ["H", "1a", 1.0113, 0.4416, 0.7335], ["O", "1a", 0.2172, 0.136, 0.4803], ["O", "1a", 0.297, 0.5689, 0.1562], ["O", "1a", 0.3239, 0.8756, 0.5078], ["O", "1a", 0.6755, 0.7811, 0.8685], ["O", "1a", 0.9003, 0.7832, 0.578], ["N", "1a", 0.1099, 0.7759, 0.3492], ["S", "1a", 0.2916, 0.4251, 0.8793]], "relaxed_in": "r²SCAN+rVV10", "starting_structure": "a measured one from the Crystallography Open Database"}, "values": {"electron_mass_mₑ": 6.6, "electron_masses_by_direction_mₑ": {"along c": 2.3, "at 3° from the normal to the bc plane": "over 50", "normal to the ac plane": "over 50"}, "electron_density_of_states_mass_mₑ": 10, "effective_density_of_conduction_states_at_300_K_per_cm3": 8.3e+20, "conduction_bottom_at": "zone-boundary point k = (0.5, −0.5, 0)", "distance_to_the_next_conduction_band_eV": 1.31, "hole_mass_mₑ": 28, "hole_masses_by_direction_mₑ": {"at 19° from b": 15, "at 7° from [1−11]": 26, "at 9° from [10−1]": "over 50"}, "hole_density_of_states_mass_mₑ": 14, "effective_density_of_valence_states_at_300_K_per_cm3": 1.3e+21, "valence_top_at": "zone-boundary point k = (0, 0.5, 0.5)", "distance_to_the_next_valence_band_eV": 0.82}, "ground_state": {"method": "r²SCAN+rVV10", "program": "dft", "energy_above_hull_meV_per_atom": 185, "magnetic_order": "none"}, "notes_on_the_results": {"notes": ["Electrons, whose edge lies at the zone-boundary point k = (0.5, −0.5, 0): 2.29 mₑ along c, 79 at 3° from the normal to the bc plane and 150 normal to the ac plane, with a harmonic mean of 6.58. Their density-of-states mass, with all bands and valleys, is 10.3 mₑ. At the edge's own wavevector, the next band lies 1.60 eV higher. Among the states within 0.1 eV of the edge, that vertical distance falls to about 1.31 eV.", "The valence band comes within 0.02 eV of its top at the zone-boundary point k = (0.5, −0.5, 0) too.", "Holes, whose edge lies at the zone-boundary point k = (0, 0.5, 0.5): 15.2 mₑ at 19° from b, 25.8 at 7° from [1−11] and 1200 at 9° from [10−1], with a harmonic mean of 28.5. Their band comes within 0.02 eV of that edge at the zone-boundary point k = (0.5, −0.5, 0), where the gap counts as direct. Their density-of-states mass, with all bands and valleys, is 13.7 mₑ. At the edge's own wavevector, the next band lies 0.89 eV lower. Among the states within 0.1 eV of the edge, that vertical distance falls to about 0.82 eV.", "The remaining notes are on the crystal's structure and ground state.", "Its volume ends 7% smaller than in the measured structure from which it began. The calculation leaves out thermal and zero-point expansion."], "on_the_method": {"known_error": "We have no test on crystals of molecules or on bands as narrow as its electrons' and holes', whose masses depend strongly on the functional, and whose real carriers often hop as small polarons."}}, "run_times": {"this_property": ["r²SCAN+rVV10 single point with band energies, 5 runs (54 atoms, 18 k-points): from 14 s (bands at 1 k-point) to 2.4 min (bands at 320 k-points) on 16 vCPUs (Intel Xeon), summing to 6.5 min.", "BoltzTraP2, band interpolation and Boltzmann transport (54 atoms, 2 bands, 321 irreducible k-points): 2 s on 4 vCPUs (Intel Xeon).", "Together these used 1.7 vCPU-hours."]}}